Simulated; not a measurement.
{"film": "amorphous In–Zn oxide (In:Zn = 1:1)", "defect": "an oxygen vacancy", "series": "Oxygen vacancies in amorphous In–Zn oxide (In:Zn = 1:1), from site to site", "method": "Plane-wave PAW DFT in our DFT code, at the one k-point (¼, ¼, ¼) and at the film's own fixed lattice. r²SCAN found the structures, with the middle of a smooth cutoff at 330 eV in the searches and then at 540 eV. HSE06, DD-PBE0 and HISS are single points at those structures, at 510 eV. DD-PBE0 has 1/ε∞ = 0.248 of exact exchange, by the film's calculated ε∞, and HISS is a double range-separated hybrid. An even number of electrons was relaxed without spin, and then tested for a lower magnetic state in r²SCAN, but in the hybrids only at saddles with a narrow gap. \"HSE06, relaxed\" is no single point, but has each structure converged again in HSE06. At each charge DFT relaxed starting structures about the site, and for a full shell that stayed there a learned potential proposed more. The lowest form at the site was taken, which needn't be the lowest in the cell. Where hops were searched, it then settled, step by step, into any lower minimum that it reaches with its electrons kept, either over less than 0.2 eV or, if that minimum is no hop away, by a way no higher than its lowest hop. Values are for the settled form unless they say otherwise. A vacancy lies at that O site of the perfect film which is left over when all O are matched to those by the least movement, so it can move while trapped electrons stay on some of the same metals. An ionised one often settles at another site, and its main level then includes that move. Annealing, which wasn't done, would let an ionised one find lower sites and the glass close up further about it, and so raise its levels. A formation energy has the Fermi level at the conduction edge, counts O from ½O₂ and H from ½H₂ at rest, and has Kumagai and Oba's correction for a charge's images. A level (q/q′) is the Fermi level at which those charges tie. Levels are counted from the same method's conduction edge in the perfect cell, with its atoms at rest, so a negative one is in the gap and a positive one in the band. That edge is at Γ, from a 2×2×2 mesh. Electrons that spread over more than a quarter of the atoms are the band's, and give no value. Atoms' shares and charges, lengths and harmonic wavenumbers are r²SCAN's. A free energy adds the ideal gas and three modes for each atom that comes or goes, and no other change in the film's vibrations or edges. To see whether the glass itself had relaxed, each full shell's form was undone, with any missing O put back in the best of up to 25 holes. A form one hop away wasn't, and may include such a gain. It's the end of one of the lowest few hops, and others may end lower. In, Ga and Zn count as bonded to O within 2.65, 2.35 and 2.5 Å, and to H within 2.45, 2.2 and 2.25. A bond to O is broken or made if it passes that by 0.15 Å on both sides. Coordinates are in Å from the O, the vacant site, the H or the middle of two H.", "film's_making": "The film is modelled by 7 cubic, periodic and stoichiometric cells of 162 atoms, with no surface and no hydrogen of their own. A learned potential cooled each from a melt, at 10 K/ps from 1,900 to 700 K, at no pressure. 5 more of this film's cells were dropped for beginning to crystallise. r²SCAN relaxed the cells to zero pressure, though a cube keeps a shear stress of about 1 GPa, and aged them: it put a vacancy (neutral, and +2) or a proton at each O, or a hydride beside each metal atom, relaxed, undid that and relaxed again, and kept any form that was over 0.04 eV lower with no O–O or metal–metal bond. A wider search can still find lower ones. A sputtered or ALD film isn't made so, and its structure may differ.", "known_errors": "At 34 sites r²SCAN's search was repeated with twice the effort and another seed. Of their 60 forms, 49 kept their energy within 0.05 eV. Seven came out lower, by up to 0.4 eV (about 30% of r²SCAN's gap), and four higher, by up to 0.75. Forms in five compositions were relaxed again in cells eight times as large, in r²SCAN at the lower cutoff and with no new search. Some bare vacancies then gave their electrons to the band, and fell by 0.4 to 1.5 eV (30% of r²SCAN's gap or more), so the small cell can hold forms that a film wouldn't. They were all three neutral ones whose filled level lay within 0.3 eV of the conduction edge, three of 13 from there to 0.7, and seven of nine at +1 within 0.6, but none of 13 deeper forms. With electrons kept at the defect, 39 levels moved by 0.05 eV (root mean square; 4% of that gap), and 81 formation energies by 0.06, but 20 others, in which more than five atoms move over 0.5 Å, by 0.18 (15%). At the same structures, 16 r²SCAN levels differed in VASP by 0.04 eV, and 40 formation energies by 0.07 (root mean squares; 3 and 5% of the gap). From each method's conduction edge, 29 levels lay on average 0.57 eV higher in r²SCAN than in the RPA with G₀W₀'s edge, and 0.40 higher in HSE06 (19 and 14% of G₀W₀'s gap). DD-PBE0's and HISS's differed from the RPA's by 2 and 5% of it (root mean squares), though their gaps are 17% wider. Where the ionised vacancy barely stays at its site, how far it settles depends on the search. ", "lab_check": "We found no measured thermodynamic level or formation energy of this defect in an amorphous film, so those and their trends with composition are unchecked. In crystalline ZnO, each method makes the vacancy deep, with no stable +1 charge, as is observed. Its filled level's depth there was 32% (1.0 eV) less than its absorption peak's energy in HSE06, which misses our bar of 0.8 eV, and 9 to 11% less in DD-PBE0 and HISS. With no bar set, 53 neutral vacancies' filled levels in amorphous InGaZnO₄ were compared with the mean optical depths of states in two sorts of transistor, which were put down to vacancies only by comparison with DFT. On average HSE06's were 17 and 31% too shallow, DD-PBE0's 36 and 13% too deep, and HISS's within 15%. HSE06's gap of amorphous InGaZnO₄ is 21% under measured ones, and DD-PBE0's and HISS's are 8 to 9% over.", "cell": {"atoms": "In36 Zn36 O90", "side_Å": 12.81, "film's_density_g/cm³": 6.32}, "site": "cell 7, site 131 (In3Zn), an O that was chosen at random, apart from its cell's others", "that_O_in_the_perfect_film": {"its_metals_(and_how_many_O_each_has)": "Zn at 1.93 Å (4 O), In at 2.11 Å (6 O), In at 2.13 Å (6 O), In at 2.62 Å (6 O)", "Bader_charge_e": -1.31, "electron's_potential_energy_over_the_mean_at_O_eV": -0.17, "atoms_within_3.5_Å_xyz": "O 0.00 0.00 0.00; Zn -1.29 1.43 0.16; In 0.98 -0.15 1.86; In -1.09 -0.82 -1.63; In 2.06 0.55 -1.52; O 2.72 0.15 0.41; O 0.49 0.10 -2.85; O 1.30 -2.27 1.40; O -2.56 0.84 -1.26; In -0.54 -2.87 0.57; O 0.01 -2.73 -1.52; O -2.68 0.86 1.41; O -2.42 -2.19 -0.32; O -0.60 3.21 0.39; O -0.35 0.73 3.31; Zn 2.91 -1.77 0.27; O 1.88 2.60 -1.34; O 1.83 2.17 2.04"}, "cell's_gap_eV": {"r²SCAN": 0.79, "HSE06": 1.88, "DD-PBE0": 2.55, "HISS": 2.76, "HSE06, relaxed": 1.96}, "calculated_static_permittivity_in_the_correction": 14.6, "charges": [{"charge": "+2", "starting_structures": "31, of which 11 went to another place or bonding", "film's_change": {"furthest_move": "O by 1.45 Å", "move_over_0.5_Å": "11 O, 5 Zn and 5 In", "bonds_broken": "8 In–O and 3 Zn–O", "bonds_made": "6 In–O and 5 Zn–O"}, "atoms_within_3.5_Å_xyz": "Zn -1.26 1.17 -0.36; O 1.90 0.21 0.60; O 0.09 0.56 -2.07; In 0.62 -0.65 2.29; O 0.43 -2.36 -0.81; O -2.36 -0.22 -1.08; In -0.80 -1.42 -2.11; In 2.13 0.66 -1.48; O -0.65 2.89 0.29; Zn 2.41 -1.75 0.27; O -2.59 0.86 1.32; O -1.35 -1.82 2.25; O 1.29 -2.55 1.73; In -0.55 -3.21 0.78; In -3.14 -1.18 0.83", "formation_energy_eV": {"r²SCAN": 3.04, "HSE06": 3.13, "DD-PBE0": 3.74, "HISS": 4.29, "HSE06, relaxed": 3.15}, "of_which_the_images'_correction_in_r²SCAN_eV": 0.25, "a_lower_form_one_hop_away": {"hop": "the vacancy moves", "barrier_in_r²SCAN_eV": 0.52, "formation_energy_eV": {"r²SCAN": 2.02, "HSE06": 2.14, "DD-PBE0": 2.74, "HISS": 3.15}}}, {"charge": "+1", "starting_structures": "5, of which 1 gave electrons to the conduction band", "trapped_electrons": {"of_the_highest_filled_level": "Zn with 3 O has 18% (and gains 0.27 e), In with 5 O has 14% (and gains 0.31 e)", "closest_of_those_metals": "Zn–In at 3.02 Å, against 3.24 in the perfect film"}, "film's_change": {"furthest_move": "O by 0.89 Å", "move_over_0.5_Å": "1 O", "bonds_broken": "2 In–O", "bonds_made": "1 Zn–O"}, "trapped_electrons'_Kohn–Sham_level_eV": {"r²SCAN": -0.43, "HSE06": -0.97, "DD-PBE0": -1.61, "HISS": -1.53, "HSE06, relaxed": -0.95}, "formation_energy_eV": {"r²SCAN": 3.52, "HSE06": 3.44, "DD-PBE0": 3.76, "HISS": 4.23, "HSE06, relaxed": 3.46}, "of_which_the_images'_correction_in_r²SCAN_eV": 0.11}, {"charge": "0", "starting_structures": "39, of which 1 gave electrons to the conduction band", "trapped_electrons": {"of_the_highest_filled_level": "Zn with 3 O has 17% (and gains 0.52 e), In with 5 O has 11% (and gains 0.40 e), In with 5 O has 7% (and gains 0.28 e)", "closest_of_those_metals": "Zn–In at 2.64 Å, against 2.89 in the perfect film"}, "film's_change": {"furthest_move": "Zn by 0.37 Å"}, "atoms_within_3.5_Å_xyz": "Zn -1.11 1.13 0.28; In 0.83 -0.11 1.78; In -1.03 -0.77 -1.56; O 2.51 0.22 0.33; O 0.53 0.13 -2.80; In 2.24 0.65 -1.68; O 1.23 -2.25 1.36; O -2.49 0.92 -1.22; In -0.61 -2.93 0.60; O 0.03 -2.67 -1.48; O -2.66 0.82 1.43; O -0.64 3.05 0.39; O -2.45 -2.20 -0.30; Zn 2.82 -1.71 0.23; O -0.37 0.77 3.37", "trapped_electrons'_Kohn–Sham_level_eV": {"r²SCAN": -0.49, "HSE06": -1.04, "DD-PBE0": -1.67, "HISS": -1.53, "HSE06, relaxed": -1.03}, "formation_energy_eV": {"r²SCAN": 3.36, "HSE06": 3.15, "DD-PBE0": 3.17, "HISS": 3.67, "HSE06, relaxed": 3.15}}], "level_(+2/0)_from_the_conduction_edge_eV": {"r²SCAN": 0.16, "HSE06": 0.01, "DD-PBE0": -0.29, "HISS": -0.31, "HSE06, relaxed": 0.0}, "that_level_with_the_lower_forms_one_hop_away_eV": {"r²SCAN": 0.67, "HSE06": 0.51, "DD-PBE0": 0.22, "HISS": 0.26}, "stable_charge_at_the_conduction_edge,_before_any_hop": {"r²SCAN": "+2", "HSE06": "+2", "DD-PBE0": "0", "HISS": "0", "HSE06, relaxed": "+2"}, "those_methods_agree_on_it": false, "levels_with_every_charge_at_the_chosen_site_eV": {"(+2/+1)": {"r²SCAN": 0.49, "HSE06": 0.31, "DD-PBE0": 0.02, "HISS": -0.06, "HSE06, relaxed": 0.31}, "(+1/0)": {"r²SCAN": -0.16, "HSE06": -0.29, "DD-PBE0": -0.59, "HISS": -0.56, "HSE06, relaxed": -0.31}}, "correlation_energy_U_there,_the_second_electron's_level_less_the_first's_eV": {"r²SCAN": -0.65, "HSE06": -0.6, "DD-PBE0": -0.6, "HISS": -0.5, "HSE06, relaxed": -0.63}, "notes": ["At charge +2, the film doesn't go back once the defect is undone, but in r²SCAN stays 0.10 eV over where it began.", "At charge +1, in r²SCAN, the highest filled level lies over the conduction edge or within 0.6 eV of it, so in a larger cell the band may take its electrons.", "At charge +1, the program warns of unconfirmed_state in HSE06, DD-PBE0 and HISS.", "In DD-PBE0 and HISS, the other charge is the stable one after that hop."], "note_on_the_runs": "A run of rough relaxations has up to four, with the time of all and the steps of the longest.", "run_times": ["rough r²SCAN relaxations of a search, in our DFT code, 36 runs (161 to 162 atoms): 67 to 752 s each on 8 vCPUs (AMD EPYC).", "relaxations with a learned potential, and not DFT, 2 runs (161 atoms): 7 to 8 s each on one shared H100.", "r²SCAN relaxation and single point, in our DFT code, 4 runs (161 to 162 atoms): 210 to 804 s each on 8 vCPUs (AMD EPYC).", "single points in HSE06, DD-PBE0, HISS, with the search for lower states, in our DFT code, 4 runs (161 to 162 atoms): 35 to 171 s each on one H200.", "HSE06 relaxation and single point, in our DFT code, 4 runs (161 to 162 atoms): 18 to 59 s each on one H200.", "rough r²SCAN relaxations of a search, in our DFT code, 2 runs (161 atoms): 232 to 242 s each on 4 vCPUs (AMD EPYC, Intel Xeon).", "the molecule O₂ in each method, in our DFT code (2 atoms): 44 s on one H200.", "r²SCAN force constants by finite differences, in our DFT code (162 atoms): 237 s on 8 vCPUs (AMD EPYC).", "rough r²SCAN relaxations of a search, in our DFT code (162 atoms): 11 s on one H200.", "r²SCAN relaxation and single point, in our DFT code (162 atoms): 11 s on one H200.", "single points in r²SCAN, HSE06, DD-PBE0, HISS, with the search for lower states, in our DFT code (162 atoms): 129 s on one H200.", "single points in HSE06, with the search for lower states, in our DFT code (162 atoms): 36 s on one H200."]}